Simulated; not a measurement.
{"material": "amorphous SiO₂/largely crystalline HfO₂ with an oxide layer of 75% Nb and 25% Zr", "family": "dipole layers between amorphous silica and largely crystalline hafnia", "design": {"dopant": "Nb", "codopant": "Zr", "share": 25}, "added_cations_1e14_per_cm2": {"Nb": 5.44, "Zr": 1.81}, "method": "Learned potentials made this structure. NEP89 quenched the two films, and PET-MAD relaxed them, and then, with every mass set to 25 u, melted the middle of the stack at 5000 K, held it at 3200 K for 4.5 ps, cooled it to 1400 K in 9 ps and then to 100 K, and relaxed it. r²SCAN at 500 eV (PAW, Γ point, dipole correction) then relaxed it for up to 12 steps, towards 0.12 eV/Å. Atoms tagged 0 stayed where the potentials put them, and those tagged 2 moved as one body. The undoped stacks' and crystalline oxides' values were calculated beforehand in the DFT code, with the same PAW files. A threshold shift is the vacuum step of a blank, which is the same stack with a layer of HfO₂, less this stack's.", "check_against_measurements": "This method missed its check: for six elements, differences between mean shifts were 0.32 V off, where 0.25 was allowed and predicting no change gives 0.44. That supports a large change's direction, and not its size. The other quantities are unchecked. No measured shift was compared for Nb. No measured shift was compared for Zr.", "limits": "There is no silicon channel, gate metal or fixed charge, and the layer was put at the interface by hand. The potentials have no explicit long-range electrostatics. PET-MAD's energies favour large dipoles more than r²SCAN's do, so it probably exaggerates differences between layers. The slab's free faces can set its gap. The melt's height is fixed by an assumed volume for each oxide, which the added thickness mostly repeats.", "note": "This is one small glass. Its step scatters from glass to glass by 0.6 to 1.2 V, depending on the layer, so only the mean of many is a prediction. A state's shares are as the DFT code divides it among the atoms, and another division would give other shares.", "zero_of_the_shifts": "The blank only adds HfO₂ to HfO₂, which should shift nothing, yet its vacuum step lies 0.26 ± 0.05 V from that of the stack with no layer, for an unknown cause. So the zero of these shifts is unsure by about that much, and those from the blank were mostly more negative than the measured ones. This layer's mean shift is negative from the blank and positive from the stack with no layer, so the calculation doesn't show which way it moves a threshold.", "threshold_shift_of_all_cells_V": {"mean": -0.156, "standard_error": 0.06, "cells": 126, "mean_from_the_stack_with_no_layer": 0.112}, "r2SCAN": {"vacuum_step_hafnia_less_silica_eV": -1.344, "slab_gap_eV": 3.525, "highest_filled_state_shares": {"O": 0.96, "Si": 0.0, "Hf": 0.04, "Nb": 0.0, "Zr": 0.0}, "lowest_empty_state_shares": {"O": 0.32, "Si": 0.01, "Hf": 0.03, "Nb": 0.63, "Zr": 0.01}, "threshold_shift_V": -0.2, "largest_force_left_eV_per_angstrom": 0.089, "dopants": {"Nb": {"effective_coordination_number": 4.67, "oxygen_bond_angstrom": 1.916, "share_of_its_oxygens_on_Si": 0.22, "share_of_its_oxygens_on_Hf": 0.67}, "Zr": {"effective_coordination_number": 4.03, "oxygen_bond_angstrom": 1.987, "share_of_its_oxygens_on_Si": 0.56, "share_of_its_oxygens_on_Hf": 0.22}}, "Si_O_Si_bridges": 41, "oxygens_on_one_Si": 14, "O_O_bonds": 0}, "structure_from_the_learned_potentials": {"cell_angstrom": [10.5, 10.5, 30.0], "elements": "O Si Si Si O O O Si O O O O O O O Si O O Si Si O O Si O O Si O O Si O Si O Si O Si O O O Si O O O O O Si Si O O O Si O O O O Si O O Si O O O O O Si O Si O Si Si Si O O O O O Hf O Hf O O Hf Hf Hf Hf Hf O O O Hf O O O O Hf O Hf O O O O O O O O O O O O O Hf O Hf Hf O Hf Hf O O O O Hf Hf O O O Hf O O Hf O Hf Hf Hf O O O Hf O O O O Hf O O O O Nb O Nb O Zr O O O O O Nb O Nb O Nb O O Zr O O O Nb O O O", "tags": "111010100110101011000100100011101000011111101111011010101000010100111010111121111111212121222221221212221222122122211111211122211122221122122121111111111111111111111111111", "positions_angstrom": [[7.291, 6.743, 15.565], [5.929, 8.911, 10.518], [3.173, 7.897, 10.97], [6.634, 8.382, 7.659], [2.759, 6.666, 14.444], [3.826, 2.789, 8.974], [9.299, 1.475, 14.378], [9.465, 2.589, 8.427], [0.504, 2.255, 7.963], [7.05, 0.111, 14.254], [1.928, 7.442, 10.016], [0.215, 10.23, 7.92], [3.994, 6.657, 11.64], [9.564, 5.928, 6.24], [6.383, 7.502, 11.209], [0.152, 10.073, 6.285], [0.658, 3.036, 11.597], [5.002, 3.83, 11.091], [8.408, 1.641, 5.99], [4.251, 2.934, 7.434], [5.741, 6.997, 7.661], [2.556, 8.709, 12.237], [5.97, 5.375, 7.582], [7.142, 5.053, 6.518], [6.148, 10.09, 11.639], [5.689, 0.572, 6.252], [8.088, 7.968, 7.116], [10.138, 7.206, 8.55], [8.063, 2.304, 10.885], [1.083, 5.38, 12.739], [6.403, 3.804, 10.278], [8.391, 1.663, 7.625], [3.596, 3.242, 10.507], [6.766, 9.087, 9.101], [2.854, 0.858, 6.298], [1.548, 0.157, 5.626], [4.211, 0.313, 5.582], [1.186, 0.789, 10.158], [0.364, 6.939, 9.951], [5.392, 8.736, 16.473], [5.997, 5.487, 13.012], [7.695, 3.875, 11.311], [2.565, 4.458, 10.596], [4.683, 4.481, 7.135], [6.699, 0.68, 12.704], [5.44, 6.854, 12.398], [7.919, 1.428, 16.659], [9.366, 2.221, 9.976], [3.076, 2.492, 6.373], [8.29, 0.634, 15.322], [0.232, 5.346, 10.25], [6.43, 4.784, 9.018], [10.002, 7.622, 11.15], [9.149, 4.119, 8.03], [4.566, 4.323, 16.969], [2.651, 0.53, 7.908], [4.311, 8.804, 10.208], [9.586, 7.378, 7.016], [9.504, 0.503, 5.592], [8.792, 3.213, 5.591], [6.974, 1.133, 5.401], [3.059, 1.998, 11.396], [6.045, 9.573, 6.746], [1.471, 1.625, 11.526], [5.433, 1.809, 7.289], [8.686, 4.574, 6.536], [1.029, 0.864, 12.887], [0.432, 1.429, 14.323], [1.129, 4.566, 11.345], [1.196, 0.878, 8.542], [3.534, 8.315, 18.701], [10.424, 8.464, 6.119], [9.889, 2.371, 19.073], [5.083, 5.109, 20.396], [1.392, 3.032, 20.818], [4.768, 6.692, 19.149], [10.164, 1.292, 22.783], [3.356, 3.659, 20.226], [2.868, 5.464, 19.147], [8.785, 9.666, 15.814], [1.87, 4.704, 14.55], [9.976, 3.797, 20.482], [10.168, 9.171, 20.46], [6.659, 9.187, 20.382], [6.664, 5.071, 24.172], [8.357, 2.654, 21.038], [4.915, 9.023, 24.536], [4.412, 3.334, 18.297], [4.915, 7.655, 23.066], [1.458, 7.982, 20.966], [3.159, 3.82, 22.586], [6.664, 6.539, 22.777], [10.167, 3.82, 22.589], [10.163, 5.069, 24.175], [3.162, 1.291, 22.781], [8.265, 1.136, 18.636], [4.911, 3.774, 24.537], [1.416, 9.02, 24.538], [1.877, 10.381, 17.727], [10.163, 6.539, 22.782], [5.002, 2.608, 20.934], [1.416, 3.773, 24.549], [1.413, 0.962, 24.598], [8.414, 0.966, 24.597], [3.15, 1.653, 19.57], [8.41, 6.218, 24.596], [6.671, 3.818, 22.589], [4.915, 0.964, 24.59], [1.595, 3.196, 18.084], [4.914, 2.405, 23.065], [6.671, 9.068, 22.583], [1.21, 1.318, 18.948], [1.413, 7.654, 23.063], [1.412, 6.216, 24.596], [8.414, 7.656, 23.064], [8.636, 6.654, 19.167], [5.776, 1.941, 13.008], [4.821, 10.394, 20.396], [0.534, 5.244, 16.209], [3.391, 9.678, 14.854], [10.164, 10.316, 24.169], [3.039, 9.207, 20.501], [4.832, 7.917, 20.937], [8.28, 5.115, 20.419], [3.165, 6.54, 22.781], [6.666, 10.32, 24.168], [10.166, 9.069, 22.582], [6.725, 7.539, 19.102], [6.678, 3.84, 20.528], [8.477, 7.859, 20.954], [1.413, 2.407, 23.072], [8.416, 2.409, 23.07], [3.163, 10.316, 24.168], [8.419, 3.774, 24.547], [3.417, 3.918, 13.64], [1.744, 8.367, 16.286], [3.163, 5.069, 24.173], [6.667, 1.291, 22.778], [8.165, 8.183, 13.352], [4.915, 6.216, 24.599], [8.417, 9.023, 24.539], [3.554, 9.428, 16.858], [3.163, 9.068, 22.581], [10.025, 0.039, 18.187], [6.73, 2.492, 18.99], [9.302, 5.702, 14.053], [5.045, 1.322, 18.973], [0.376, 8.282, 13.904], [2.316, 8.369, 14.1], [8.42, 5.367, 17.597], [6.607, 8.488, 14.989], [0.705, 0.233, 15.424], [1.034, 2.867, 14.667], [3.031, 4.711, 16.437], [5.313, 7.956, 13.59], [5.394, 3.733, 15.713], [0.189, 9.411, 16.703], [8.102, 1.198, 12.031], [8.973, 6.069, 15.96], [10.048, 8.037, 18.847], [1.466, 4.954, 17.863], [4.414, 0.697, 17.395], [6.566, 10.462, 18.748], [5.301, 3.757, 13.716], [0.074, 5.3, 19.176], [6.731, 2.232, 9.907], [8.464, 10.341, 20.338], [9.623, 7.258, 12.989], [1.293, 10.475, 20.467], [5.209, 5.697, 17.52], [9.79, 7.594, 16.417]]}, "structure_after_r2SCAN": {"cell_angstrom": [10.5, 10.5, 30.0], "elements": "O Si Si Si O O O Si O O O O O O O Si O O Si Si O O Si O O Si O O Si O Si O Si O Si O O O Si O O O O O Si Si O O O Si O O O O Si O O Si O O O O O Si O Si O Si Si Si O O O O O Hf O Hf O O Hf Hf Hf Hf Hf O O O Hf O O O O Hf O Hf O O O O O O O O O O O O O Hf O Hf Hf O Hf Hf O O O O Hf Hf O O O Hf O O Hf O Hf Hf Hf O O O Hf O O O O Hf O O O O Nb O Nb O Zr O O O O O Nb O Nb O Nb O O Zr O O O Nb O O O", "tags": "111010100110101011000100100011101000011111101111011010101000010100111010111121111111212121222221221212221222122122211111211122211122221122122121111111111111111111111111111", "positions_angstrom": [[7.346, 6.76, 15.499], [5.928, 8.899, 10.5], [3.179, 7.894, 10.923], [6.634, 8.382, 7.659], [2.803, 6.696, 14.397], [3.826, 2.789, 8.974], [9.326, 1.511, 14.325], [9.465, 2.589, 8.427], [0.504, 2.255, 7.963], [7.081, 0.117, 14.222], [1.954, 7.416, 9.958], [0.215, 10.23, 7.92], [3.989, 6.658, 11.613], [9.564, 5.928, 6.24], [6.38, 7.489, 11.182], [0.152, 10.073, 6.285], [0.681, 3.049, 11.58], [5.011, 3.827, 11.09], [8.408, 1.641, 5.99], [4.251, 2.934, 7.434], [5.741, 6.997, 7.661], [2.555, 8.727, 12.17], [5.97, 5.375, 7.582], [7.142, 5.053, 6.518], [6.136, 10.067, 11.63], [5.689, 0.572, 6.252], [8.088, 7.968, 7.116], [10.138, 7.206, 8.55], [8.059, 2.291, 10.869], [1.125, 5.412, 12.698], [6.408, 3.799, 10.27], [8.391, 1.663, 7.625], [3.605, 3.245, 10.501], [6.766, 9.087, 9.101], [2.854, 0.858, 6.298], [1.548, 0.157, 5.626], [4.211, 0.313, 5.582], [1.192, 0.792, 10.155], [0.387, 6.933, 9.929], [5.436, 8.759, 16.432], [5.998, 5.484, 12.976], [7.693, 3.858, 11.31], [2.582, 4.466, 10.573], [4.683, 4.481, 7.135], [6.7, 0.662, 12.674], [5.434, 6.849, 12.369], [7.949, 1.448, 16.597], [9.37, 2.224, 9.974], [3.076, 2.492, 6.373], [8.328, 0.654, 15.265], [0.242, 5.343, 10.226], [6.43, 4.784, 9.018], [10.06, 7.651, 11.126], [9.149, 4.119, 8.03], [4.603, 4.357, 16.903], [2.651, 0.53, 7.908], [4.319, 8.793, 10.164], [9.586, 7.378, 7.016], [9.504, 0.503, 5.592], [8.792, 3.213, 5.591], [6.974, 1.133, 5.401], [3.076, 2.003, 11.391], [6.045, 9.573, 6.746], [1.489, 1.635, 11.513], [5.433, 1.809, 7.289], [8.686, 4.574, 6.536], [1.057, 0.879, 12.875], [0.461, 1.465, 14.295], [1.149, 4.578, 11.32], [1.196, 0.878, 8.542], [3.584, 8.358, 18.634], [10.424, 8.464, 6.119], [9.934, 2.414, 18.999], [5.141, 5.151, 20.306], [1.44, 3.081, 20.756], [4.826, 6.734, 19.073], [10.21, 1.349, 22.715], [3.396, 3.7, 20.143], [2.922, 5.514, 19.077], [8.858, 9.698, 15.749], [1.905, 4.74, 14.501], [10.024, 3.837, 20.412], [10.219, 9.223, 20.396], [6.702, 9.233, 20.312], [6.71, 5.128, 24.103], [8.402, 2.696, 20.964], [4.962, 9.08, 24.468], [4.46, 3.372, 18.231], [4.962, 7.712, 22.997], [1.513, 8.035, 20.898], [3.206, 3.878, 22.517], [6.71, 6.596, 22.709], [10.214, 3.877, 22.52], [10.21, 5.126, 24.106], [3.208, 1.348, 22.712], [8.312, 1.171, 18.577], [4.957, 3.831, 24.468], [1.463, 9.077, 24.469], [1.931, 10.419, 17.669], [10.209, 6.596, 22.713], [5.049, 2.654, 20.855], [1.462, 3.83, 24.48], [1.459, 1.019, 24.53], [8.46, 1.023, 24.529], [3.193, 1.694, 19.498], [8.456, 6.275, 24.527], [6.717, 3.875, 22.52], [4.961, 1.021, 24.522], [1.658, 3.256, 18.043], [4.961, 2.462, 22.996], [6.718, 9.125, 22.514], [1.26, 1.361, 18.871], [1.46, 7.711, 22.994], [1.459, 6.273, 24.527], [8.461, 7.714, 22.995], [8.675, 6.703, 19.109], [5.77, 1.917, 12.969], [4.866, 10.448, 20.327], [0.567, 5.281, 16.152], [3.42, 9.715, 14.798], [10.21, 10.374, 24.1], [3.085, 9.258, 20.434], [4.877, 7.966, 20.862], [8.327, 5.155, 20.346], [3.212, 6.597, 22.713], [6.712, 10.377, 24.099], [10.212, 9.126, 22.513], [6.773, 7.583, 19.036], [6.727, 3.88, 20.463], [8.529, 7.906, 20.884], [1.459, 2.464, 23.004], [8.462, 2.466, 23.002], [3.209, 10.373, 24.099], [8.465, 3.831, 24.478], [3.428, 3.936, 13.578], [1.793, 8.398, 16.239], [3.209, 5.126, 24.104], [6.714, 1.348, 22.709], [8.18, 8.228, 13.293], [4.962, 6.274, 24.53], [8.464, 9.08, 24.47], [3.604, 9.473, 16.802], [3.209, 9.125, 22.512], [10.071, 0.068, 18.133], [6.78, 2.532, 18.913], [9.37, 5.771, 13.997], [5.096, 1.367, 18.903], [0.413, 8.351, 13.904], [2.36, 8.396, 14.042], [8.459, 5.404, 17.552], [6.625, 8.49, 14.935], [0.75, 0.294, 15.408], [1.054, 2.906, 14.634], [3.066, 4.738, 16.375], [5.307, 7.954, 13.559], [5.421, 3.73, 15.658], [0.232, 9.441, 16.653], [8.099, 1.173, 12.0], [9.027, 6.086, 15.915], [10.11, 8.071, 18.801], [1.514, 5.014, 17.803], [4.475, 0.743, 17.323], [6.618, 10.494, 18.685], [5.307, 3.743, 13.666], [0.132, 5.336, 19.118], [6.729, 2.229, 9.889], [8.51, 10.388, 20.274], [9.667, 7.337, 12.96], [1.34, 10.526, 20.391], [5.243, 5.74, 17.435], [9.81, 7.62, 16.394]]}, "run_times": ["melt and quench of 2 cells with the learned potential PET-MAD, 64 runs (171 atoms): 4,089 to 6,558 s each on 4 vCPUs (AMD EPYC).", "r²SCAN relaxation, 128 runs (171 atoms): 105 to 1,025 s each on 16 vCPUs (AMD EPYC, Intel Xeon).", "HSE06 single point, 4 runs (171 atoms): 503 to 756 s each on 16 vCPUs (AMD EPYC)."]}